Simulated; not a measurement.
{"formula": "Ge2ON2", "space_group": "Cmc2_1", "property": "effective masses", "method": {"name": "r²SCAN without spin–orbit coupling or phonons, as the bare bands' conductivity masses, averaged over each edge's carriers at 300 K", "program": "Our DFT code and BoltzTraP2 26.3.1", "known_error": "In our tests against HSE06 with spin–orbit coupling, r²SCAN's mean masses were 8% off for the electrons of 12 semiconductors and 13% off for the holes of nine, which were mostly too light."}, "notes": ["A carrier's mass is the harmonic mean over directions.", "The distance to the next band is the least at one k-point, among the states within 0.1 eV of the edge.", "Coordinates of k are in the reciprocal axes of the conventional cell.", "The remaining notes are on the crystal's structure and ground state.", "The gap in r²SCAN is typically 20 to 30% too narrow, by our tests."], "caution": "The crystal's structure or ground state is in some doubt; see the notes after the results.", "values": {"electron_mass_mₑ": 0.33, "electron_masses_by_direction_mₑ": {"along c": 0.29, "along b": 0.35, "along a": 0.36}, "electron_density_of_states_mass_mₑ": 0.32, "effective_density_of_conduction_states_at_300_K_per_cm3": 4.6e+18, "conduction_bottom_at": "Γ", "distance_to_the_next_conduction_band_eV": 2.04, "hole_mass_mₑ": 2.3, "hole_masses_by_direction_mₑ": {"along c": 1.4, "along b": 2.2, "along a": 7.3}, "hole_density_of_states_mass_mₑ": 3.2, "effective_density_of_valence_states_at_300_K_per_cm3": 1.5e+20, "valence_top_at": "near k = (1, 0.07, 0)", "distance_to_the_next_valence_band_eV": 0.0}, "structure": {"cell": {"a": 9.33, "b": 5.775, "c": 5.124}, "sites": [["Ge", "8b", 0.1751, 0.1542, 0], ["O", "4a", 0, 0.2404, 0.0817], ["N", "8b", 0.2083, 0.1283, 0.6508]], "relaxed_in": "r²SCAN", "starting_structure": "a measured one from the Crystallography Open Database"}, "ground_state": {"method": "r²SCAN", "program": "our DFT code", "energy_above_hull_meV_per_atom": 4, "magnetic_order": "none"}, "notes_on_the_results": {"notes": ["The remaining notes are on the crystal's structure and ground state.", "Only estimates put some other structures of this formula higher, so one may still be lower. They rest partly on a stored DFT result in VASP's r²SCAN, shifted by a fit to the scale of our DFT code's r²SCAN, and partly on structures that a learned potential relaxed, and DFT didn't."]}, "run_times": {"this_property": ["Our DFT code, r²SCAN single point with band energies, 3 runs (10 atoms, 72 k-points): from 4 s (bands at 1 k-point) to 12 s (bands at 128 k-points) on 4 vCPUs (AMD EPYC), summing to 26 s.", "Our DFT code, r²SCAN single point with band energies, 4 runs (10 atoms, 72 k-points): from 8 s (bands at 286 k-points) to 12 s (bands at 320 k-points) on 16 vCPUs (AMD EPYC), summing to 40 s.", "BoltzTraP2, band interpolation and Boltzmann transport (10 atoms, 3 bands, 700 irreducible k-points): 32 s on 4 vCPUs (AMD EPYC).", "Together these used 15 vCPU-minutes."]}}